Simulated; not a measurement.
{"formula": "Bi2TiO5", "space_group": "Cmc2_1", "property": "Seebeck coefficient against doping and temperature", "of": {"carriers": "electrons"}, "method": {"name": "Boltzmann equation at a constant relaxation time, on r²SCAN's bands with spin–orbit coupling", "program": "The DFT code and BoltzTraP2 26.3.1"}, "notes": ["BoltzTraP2 interpolated the bands from 120 k-points that symmetry leaves distinct, and misses further points near the edges by about 1 meV.", "Each mass is that of one parabolic band with as many electrons and the same conductivity or Seebeck coefficient.", "The values without an axis are for grains of all orientations side by side.", "While one sign of carrier conducts, the coefficient depends on how the relaxation time changes with energy, and not on its length. The second set of values has scattering in proportion to the density of states, which in doped crystals missed measurements by more, nearly always falling short, and sometimes had the wrong sign.", "The highest power factor is sought among the dopings of 10¹⁷ to 10²¹ per cm³ that give the coefficient the carriers' own sign, and leave the Fermi level within 0.5 eV of the gap.", "Doping only moves the Fermi level in the static crystal's bands, which is crude at 10²¹ per cm³. Phonon drag and polarons are left out, and whether the crystal can be so doped or so heated isn't calculated.", "The remaining notes are on the crystal's structure and ground state.", "With spin–orbit coupling a gap in r²SCAN is usually too narrow, so it needn't be nearer the real one than the gap without."], "caution": "Some of these results are doubtful; see the notes after them.", "values": {"net_doping_per_cm3": [1e+18, 1e+19, 1e+20, 1e+21], "seebeck_coefficient_microvolt_per_K": {"300 K": [-453, -260, -102, -19], "600 K": [-552, -356, -174, -47], "900 K": [-612, -415, -225, -80]}, "seebeck_coefficient_with_scattering_by_density_of_states_microvolt_per_K": {"300 K": [-390, -200, -53, 12], "600 K": [-484, -288, -110, 12], "900 K": [-540, -343, -154, -3]}, "seebeck_coefficient_by_axis_microvolt_per_K": {"a": {"300 K": [-443, -252, -94, -3], "600 K": [-536, -339, -155, -32], "900 K": [-591, -393, -203, -68]}, "b": {"300 K": [-457, -264, -105, -10], "600 K": [-555, -358, -174, -28], "900 K": [-608, -410, -218, -56]}, "c": {"300 K": [-451, -258, -102, -31], "600 K": [-556, -360, -180, -68], "900 K": [-624, -427, -240, -105]}}, "conductivity_over_relaxation_time_1e18_per_ohm_m_s": {"300 K": [0.037, 0.37, 3.3, 18], "600 K": [0.032, 0.32, 2.9, 16], "900 K": [0.026, 0.26, 2.4, 15]}, "conductivity_over_relaxation_time_by_axis_1e18_per_ohm_m_s": {"a": {"300 K": [0.017, 0.16, 1.4, 4.3], "600 K": [0.013, 0.13, 1.1, 4.3], "900 K": [0.0098, 0.097, 0.87, 4.1]}, "b": {"300 K": [0.052, 0.52, 4.8, 25], "600 K": [0.046, 0.46, 4.2, 22], "900 K": [0.037, 0.37, 3.5, 19]}, "c": {"300 K": [0.043, 0.42, 3.7, 24], "600 K": [0.036, 0.36, 3.3, 22], "900 K": [0.031, 0.31, 2.9, 21]}}, "fermi_level_above_the_conduction_band_bottom_eV": {"300 K": [-0.07, -0.01, 0.09, 0.34], "600 K": [-0.2, -0.08, 0.06, 0.32], "900 K": [-0.37, -0.19, 0.01, 0.29]}, "conductivity_mass_in_electron_masses": {"300 K": [0.76, 0.77, 0.85, 1.6], "600 K": [0.89, 0.89, 0.97, 1.7], "900 K": [1.1, 1.1, 1.2, 1.9]}, "seebeck_mass_in_electron_masses": {"300 K": [0.73, 0.74, 0.8, 0.63], "600 K": [0.79, 0.79, 0.82, 0.78], "900 K": [0.84, 0.84, 0.85, 0.93]}, "highest_power_factor_over_relaxation_time_1e10_W_per_m_K2_s": {"300 K": 3.5, "600 K": 8.9, "900 K": 14}, "doping_at_that_power_factor_per_cm3": {"300 K": 7e+19, "600 K": 1e+20, "900 K": 2e+20}, "seebeck_coefficient_at_that_power_factor_microvolt_per_K": {"300 K": -126, "600 K": -150, "900 K": -163}, "gap_of_these_bands_eV": 2.91}, "structure": {"cell": {"a": 15.939, "b": 5.596, "c": 5.562}, "sites": [["Bi", "8b", 0.1693, 0.2063, 0], ["Ti", "4a", 0, 0.3087, 0.4531], ["O", "4a", 0, 0.4205, 0.7658], ["O", "8b", 0.094, 0.1467, 0.3856], ["O", "8b", 0.2458, 0.0297, 0.7122]], "relaxed_in": "r²SCAN", "starting_structure": "a calculated one from the Materials Project"}, "ground_state": {"method": "r²SCAN", "program": "dft", "energy_above_hull_meV_per_atom": 14, "magnetic_order": "none"}, "notes_on_the_results": {"notes": ["The bands have a gap of 2.91 eV, against a gap of 3.14 eV without spin–orbit coupling.", "Within 0.3 eV of their bottom, the conduction bands have minima at a point near k = (0.17, 0, 0) (2 valleys, with one spin), at Γ (one valley, with one spin, 0.02 eV higher) and at the zone-boundary point k = (1, 0, 0) (one valley, with one spin, 0.17 eV higher). Here k is in the reciprocal axes of the conventional cell. Valleys with a barrier of under 15 meV between them count as one. Where the coupling parts the spins, a valley that is named for a point may lie beside it.", "The remaining notes are on the crystal's structure and ground state.", "Only estimates put some other structures of this formula higher, so one may still be lower. They rest partly on a stored DFT result in the DFT code's r²SCAN+rVV10, shifted by a fit to the scale of the DFT code's r²SCAN, and partly on a structure that a learned potential relaxed, and DFT didn't.", "Without spin–orbit coupling, a wide gap in r²SCAN of an oxide of Bi is typically within about 10% of the measured edge of absorption."], "on_the_method": {"known_error": "In our only tests with gaps over 1 eV in r²SCAN, on three oxides and TiCoSb, whose gaps reach 2.2 eV, it fell short of all 14 measured coefficients, typically by a third."}}, "run_times": {"this_property": ["r²SCAN+SOC single point with band energies, 3 runs (16 atoms, 36 k-points): from 33 s (bands at 42 k-points) to 57 s (bands at 80 k-points) on 16 vCPUs (AMD EPYC), summing to 2.0 min.", "BoltzTraP2, band interpolation and Boltzmann transport (16 atoms, 26 bands, 120 irreducible k-points): 8 s on 4 vCPUs (AMD EPYC).", "BoltzTraP2, band interpolation and search for valleys (16 atoms, 26 bands, 120 irreducible k-points): 2 s on 4 vCPUs (Intel Xeon).", "Together these used 33 vCPU-minutes."]}}